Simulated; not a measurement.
{"material": "amorphous Sb₃₈Ga₁₂Se₅₀", "family": "selector and phase-change alloys", "design": {"base": "Se", "second": "Sb", "second_percent": 38, "third": "Ga", "third_percent": 12, "fourth": null, "fourth_percent": 0}, "nominal_atomic_percent": {"Ga": 12.0, "Sb": 38.0, "Se": 50.0}, "method": "One cell of this glass, which learned potentials quenched from the melt and DFT then relaxed. One cell's values scatter about the glass's. The melts were cooled under a load, which was chosen to bring six trial glasses near their measured densities. So fast a quench leaves more disorder than a real glass has, and the composition may really crystallise or unmix. VASP then calculated the cells in r²SCAN+rVV10 at one k-point, without spin. A cell counts as relaxed if no force is over 0.15 eV/Å. A learned potential proposes how the ions follow a strain or a field, and directions in which it slides are pinned. That can leave one cell's modulus a fifth too high. The moduli are Voigt's averages, an upper bound. Neighbours are counted within 0.4 Å of the sum of their covalent radii but not across four-membered rings, and their means are over the atoms. The mean bond length averages each kind of bond's median. The formation energy is from the elements' crystals and molecules, whose runs had their own cutoff and k-meshes, with no correction. The electrons' responses are plain r²SCAN's. The spectrum is of independent electrons on a finer mesh, with the empty bands raised by HSE06's shift. Tauc's line is fitted where α is 100,000 to 400,000 per cm. The index is at 1550 nm, from that spectrum alone. The index leaves out the defects' absorption, below the Tauc gap or under 0.25 eV in r²SCAN. A nearly gapless cell's index can be a fifth from the others'.", "check_against_measurements": {"summary": "Against measurements on chalcogenide films and glasses, this method's mean error, and its root-mean-square error in a change, were: density 3% low and 4% (32 cases, and 1 with no value); Young's modulus 14% low and 20% (32 cases); index 7% high and 11% (18 cases); dielectric constant κ 4% high and 24% (8 cases, and 2 with no value); Tauc gap 22% low and 29% (27 cases). Over amorphous materials of all sorts, they were 1% high and 2% for 50 bond lengths, and 1% high and 13% for 53 coordination numbers. Between like materials the Tauc gap did no better than predicting no change. There were too few cases to judge dielectric constant κ. No formation energy or thermal conductivity was compared.", "properties": {"density": {"bar": "met", "least_change_taken_as_resolved": "10%"}, "Young's modulus": {"bar": "missed, with an error in a change of 20%, against a bar of 13% and 44% for predicting no change", "least_change_taken_as_resolved": "22%"}, "refractive index": {"bar": "missed, with an error in a change of 11%, against a bar of 3.5% and 22% for predicting no change", "least_change_taken_as_resolved": "13%"}, "mean bond length": {"bar": "missed, with an error in a change of 2.7% among films, against a bar of 2% and 22% for predicting no change", "least_change_taken_as_resolved": "4%"}, "mean coordination number": {"bar": "missed, with an error in a change of 13% (15% among films), against a bar of 10% and 69% for predicting no change", "least_change_taken_as_resolved": "17%"}}, "failed": {"Tauc gap, between like materials": "an error in a change of 29%, against a bar of 9% and 24% for predicting no change"}}, "atoms_in_the_cell": {"Ga": 12, "Sb": 38, "Se": 50}, "density_g_per_cm3": 5.35, "youngs_modulus_gpa": 25.218, "mean_coordination": 2.82, "mean_bond_length_angstrom": 2.64, "formation_energy_ev_per_atom": -0.249, "bulk_modulus_gpa": 20.505, "shear_modulus_gpa": 9.736, "failures": [], "structure_from_the_learned_potential": {"cubic_cell_side_angstrom": 14.117, "positions_angstrom": {"Ga": [[11.515, 12.363, 9.791], [3.472, 13.831, 8.364], [8.411, 9.78, 3.639], [5.648, 2.796, 9.298], [2.545, 11.973, 10.763], [5.346, 0.536, 12.039], [8.627, 11.289, 12.327], [13.413, 12.32, 12.302], [3.9, 7.798, 3.445], [7.193, 12.458, 1.128], [13.377, 4.9, 12.67], [12.546, 1.82, 11.345]], "Sb": [[1.699, 2.113, 11.316], [11.11, 2.336, 1.114], [0.728, 8.653, 12.668], [0.663, 2.97, 4.959], [13.844, 13.479, 1.927], [3.733, 1.272, 4.915], [13.752, 3.529, 0.858], [1.801, 2.212, 2.406], [2.497, 6.749, 13.987], [1.307, 5.65, 8.316], [5.269, 11.646, 4.035], [9.357, 4.687, 5.796], [0.25, 6.435, 1.729], [11.308, 9.294, 2.061], [10.824, 8.118, 11.013], [6.44, 5.183, 5.609], [1.1, 10.32, 0.962], [10.886, 2.181, 5.944], [5.673, 8.649, 6.493], [13.995, 8.888, 3.214], [7.798, 7.996, 13.751], [8.943, 4.43, 8.645], [11.31, 6.032, 8.729], [6.447, 8.693, 10.147], [10.342, 1.902, 8.74], [8.629, 6.271, 11.625], [6.474, 4.007, 12.339], [12.886, 5.97, 5.197], [10.642, 11.368, 6.472], [8.076, 0.419, 7.75], [3.187, 3.697, 6.38], [3.727, 4.369, 1.983], [9.047, 9.359, 9.005], [5.473, 1.261, 1.445], [1.841, 12.126, 4.999], [10.752, 7.599, 6.351], [7.849, 4.655, 1.687], [2.02, 9.105, 8.781]], "Se": [[10.117, 9.562, 13.116], [6.586, 2.506, 7.123], [10.343, 11.291, 3.497], [3.296, 2.148, 8.738], [6.235, 7.163, 3.772], [9.037, 12.981, 13.941], [13.56, 11.931, 4.035], [12.475, 9.632, 6.796], [14.083, 1.473, 13.351], [12.783, 4.371, 7.316], [5.831, 5.926, 14.107], [5.19, 4.905, 10.271], [3.078, 12.732, 2.81], [6.898, 13.79, 3.126], [2.552, 5.795, 3.824], [7.466, 10.461, 5.735], [12.758, 7.018, 13.707], [7.138, 1.492, 10.762], [1.57, 12.938, 12.673], [9.09, 11.861, 9.993], [5.28, 10.342, 8.494], [3.588, 8.723, 1.228], [12.994, 10.674, 10.624], [3.568, 7.05, 8.451], [4.887, 13.508, 6.412], [5.654, 3.401, 3.536], [0.095, 7.515, 9.705], [11.503, 13.821, 11.763], [1.393, 4.739, 11.573], [11.439, 3.858, 11.783], [9.152, 0.304, 5.382], [11.777, 0.581, 2.909], [12.691, 11.618, 0.43], [1.56, 12.482, 8.64], [1.317, 0.579, 5.912], [9.589, 5.795, 14.044], [5.16, 13.185, 13.999], [7.373, 6.985, 7.645], [6.613, 10.246, 1.987], [4.33, 2.482, 13.087], [10.387, 4.129, 2.785], [3.304, 9.599, 4.959], [0.888, 7.121, 6.169], [4.72, 13.04, 10.353], [2.991, 9.631, 11.185], [6.436, 10.255, 12.309], [12.079, 13.21, 7.642], [7.809, 2.241, 0.572], [13.998, 1.744, 9.509], [9.52, 7.717, 3.155]]}}, "structure_relaxed_by_dft": {"cubic_cell_side_angstrom": 14.296, "positions_angstrom": {"Ga": [[11.65, 12.504, 9.883], [3.497, 14.07, 8.528], [8.545, 9.95, 3.834], [5.666, 2.914, 9.412], [2.549, 12.141, 10.912], [5.39, 0.595, 12.148], [8.77, 11.378, 12.459], [13.551, 12.446, 12.423], [3.99, 7.863, 3.414], [7.376, 12.56, 1.16], [13.516, 4.914, 12.77], [12.691, 1.832, 11.555]], "Sb": [[1.657, 2.174, 11.391], [11.441, 2.283, 1.248], [0.733, 8.776, 12.763], [0.75, 2.948, 4.942], [14.156, 13.574, 1.928], [3.804, 1.149, 5.001], [14.025, 3.589, 0.825], [1.877, 2.263, 2.321], [2.442, 6.856, 14.194], [1.37, 5.801, 8.202], [5.394, 11.782, 4.082], [9.417, 4.878, 5.968], [0.113, 6.544, 1.642], [11.365, 9.487, 2.157], [10.667, 8.202, 10.938], [6.476, 5.301, 5.72], [1.105, 10.513, 0.856], [10.815, 2.268, 5.962], [5.729, 8.748, 6.615], [14.151, 9.06, 3.072], [7.787, 8.007, 13.933], [9.28, 4.564, 8.818], [11.851, 5.855, 9.022], [6.363, 8.917, 10.37], [10.454, 1.948, 8.806], [8.612, 6.266, 11.779], [6.397, 4.069, 12.552], [12.946, 6.079, 5.252], [10.78, 11.412, 6.603], [8.084, 0.516, 7.926], [3.253, 3.652, 6.418], [3.877, 4.413, 2.007], [8.876, 9.541, 9.051], [5.666, 1.296, 1.45], [1.889, 12.144, 5.044], [11.047, 7.636, 6.79], [8.043, 4.636, 1.744], [2.181, 9.256, 8.855]], "Se": [[10.232, 9.529, 13.112], [6.63, 2.621, 7.245], [10.474, 11.514, 3.628], [3.27, 2.234, 8.819], [6.327, 7.249, 3.829], [9.32, 12.894, 14.218], [13.801, 12.022, 4.028], [12.696, 9.766, 6.967], [0.017, 1.474, 13.483], [13.037, 4.274, 7.166], [5.862, 6.017, 0.036], [5.21, 5.009, 10.448], [3.164, 12.868, 2.901], [7.039, 13.956, 3.099], [2.612, 5.877, 3.762], [7.53, 10.634, 5.901], [12.913, 7.065, 13.749], [7.156, 1.595, 10.868], [1.538, 13.038, 12.845], [9.202, 12.018, 10.124], [5.158, 10.453, 8.58], [3.601, 8.817, 1.206], [13.141, 10.83, 10.708], [3.638, 7.153, 8.376], [4.913, 13.676, 6.579], [5.783, 3.448, 3.631], [0.273, 7.604, 9.779], [11.666, 13.971, 11.863], [1.358, 4.773, 11.67], [11.492, 3.79, 12.161], [9.117, 0.334, 5.536], [12.31, 0.688, 3.126], [12.872, 11.755, 0.414], [1.569, 12.726, 8.804], [1.357, 0.554, 5.899], [9.639, 6.004, 14.26], [5.428, 13.431, 14.15], [7.338, 7.095, 7.921], [6.753, 10.365, 2.11], [4.275, 2.453, 13.25], [10.494, 4.03, 2.869], [3.45, 9.73, 4.926], [0.847, 7.233, 6.071], [4.721, 13.242, 10.515], [3.023, 9.766, 11.336], [6.496, 10.567, 12.447], [12.096, 13.385, 7.704], [7.963, 2.275, 0.537], [14.056, 1.896, 9.635], [9.74, 7.896, 3.49]]}}, "run_times": ["melt and quench on a learned NEP in LAMMPS, and an anneal on PET-MAD-S 1.6, 6 runs (100 atoms): 1,012 to 1,142 s each on 4 vCPUs (AMD EPYC).", "r²SCAN+rVV10 relaxation in VASP, 6 runs (100 atoms): 465 to 1,925 s each on 16 vCPUs (AMD EPYC).", "r²SCAN response to a field in VASP, 4 runs (100 atoms): 1,763 to 2,924 s each on 16 vCPUs (AMD EPYC).", "r²SCAN+rVV10 force constants in VASP, 4 runs (100 atoms): 537 to 984 s each on 16 vCPUs (AMD EPYC).", "r²SCAN+rVV10 elastic constants in VASP, 6 runs (100 atoms): 684 to 1,960 s each on 16 vCPUs (AMD EPYC, Intel Xeon).", "HSE06 levels in VASP, 4 runs (100 atoms): 139 to 207 s each on 16 vCPUs (AMD EPYC, Intel Xeon).", "r²SCAN optical spectrum in VASP, 4 runs (100 atoms): 446 to 1,147 s each on 16 vCPUs (AMD EPYC, Intel Xeon)."]}